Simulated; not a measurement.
{"formula": "Sr2ZnSi2O7", "space_group": "P-42_1m", "property": "point defect", "of": {"defect": "Si on Zn's site"}, "method": {"name": "HSE06 supercell at one k-point, with the atoms held where r²SCAN left them after a search in PBEsol, and corrected for its size", "program": "VASP 6.6.1, with our DFT code for the band gap and the permittivities, and pydefect 0.10.1 for the correction"}, "notes": ["Charges from +2 to 0 were calculated, in a supercell of 48 atoms whose images lie 9.5 Å apart. There, at one mean-value k-point, away from Γ, VASP relaxed twelve defect structures with PBEsol, and then, with r²SCAN, the best at each charge that the defect held. A relaxation stops, often at its first step in the second functional, once it is predicted to gain under 4 meV more in the first or 8 meV in the second, and that gain is counted. One that runs out of steps may have up to 50 meV left. The size correction (after Kumagai and Oba) uses a static permittivity of 6.9 to 8.8 by axis.", "Only the nearest neighbours are listed, so longer bonds may be left out.", "The remaining notes are on the crystal's structure and ground state.", "The gap in r²SCAN is typically 20 to 30% too narrow, by our tests."], "caution": "Some of these results are doubtful; see the notes after them.", "values": {"host_band_gap_eV": 5.81, "stable_charges": [2, 0], "further_charges_may_be_stable": true, "transition_levels": [{"charges": "+2/0", "above_valence_band_eV": 4.72, "below_conduction_band_eV": 1.09}]}, "structure": {"cell": {"a": 8.002, "c": 5.169}, "sites": [["Sr", "4e", 0.1655, 0.6655, 0.4931], ["Zn", "2a", 0, 0, 0], ["Si", "4e", 0.3613, 0.8613, 0.0529], ["O", "2c", 0, 0.5, 0.8393], ["O", "4e", 0.3603, 0.8603, 0.7432], ["O", "8f", 0.0799, 0.1903, 0.8012]], "relaxed_in": "r²SCAN", "starting_structure": "a calculated one from the Materials Project"}, "ground_state": {"method": "r²SCAN", "program": "our DFT code", "energy_above_hull_meV_per_atom": 0, "magnetic_order": "none"}, "notes_on_the_results": {"notes": ["VASP then ran HSE06 on three of the defect's structures and on the perfect cell, with the atoms held. Those are the states that were stable in r²SCAN or might become so, and the hybrid hasn't tested any other charge. The valence-band top is the perfect cell's highest level, moved by r²SCAN's step from its k-point to the true top, and the gap of 5.8 eV is HSE06's by our DFT code.", "As the Fermi level rises through the gap, the defect's charge goes from +2 to 0. (+2/0) lies 4.72 eV above the valence-band top and 1.09 eV below the conduction-band bottom. It takes more than one electron at once (negative U), and there the charge +1 lies 0.36 eV higher. No negative state was found to be stable in the gap.", "Counting from the valence-band top, the study from r²SCAN's energies, in the same gap, has (+2/0) at 4.64 eV.", "At a charge of +2, it has 4 O at 1.65 Å, where Zn had 4 O at 1.95 Å. At a charge of 0, it has 4 O at 1.82 to 1.85 Å, where Zn had 4 O at 1.95 Å, and lies 0.5 Å off the site, and one O atom has moved 1.0 Å off its site.", "No run was made at a negative charge, since the search stops where PBEsol shows no level of the defect's own for more electrons, so such a state isn't ruled out.", "HSE06 often makes so wide a gap too narrow, by a few tenths of an eV or, in the widest, by over 2 eV, so levels may lie further from one edge or both than is given, and one just inside the true gap may be missed."], "on_the_method": {"known_error": "This sort of defect wasn't checked systematically, but donors' levels deeper than 0.1 eV were 0.3 eV from measured ones on average, and anion vacancies' 0.5 eV."}}, "run_times": {"this_property": ["Our DFT code, r²SCAN single point (24 atoms, 24 k-points): 7 s on 4 vCPUs (AMD EPYC 9R45).", "Our DFT code, HSE06 single point (24 atoms, 16 k-points): 37 s on 16 vCPUs (Intel Xeon).", "Our DFT code, r²SCAN single point with band energies (24 atoms, 54 k-points, bands at 4 k-points): 20 s on 4 vCPUs (Intel Xeon).", "Our DFT code, r²SCAN DFPT Γ-point phonons, permittivity and Born charges with their ground state (24 atoms, 24 k-points, further k-points of its own for the field's response): 2.5 min on 4 vCPUs (Intel Xeon 6975P-C).", "pydefect, finite-size charge corrections, 11 runs: 2 to 3 s each on 4 vCPUs (AMD EPYC), summing to 23 s.", "Its runs, timed or not, include those on the perfect crystal, and the semilocal search for the defect's structures."]}}